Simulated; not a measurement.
{"formula": "Sc4P3Se", "space_group": "Cmmm", "property": "relaxed structure and formation energy", "method": {"name": "r²SCAN", "program": "dft", "known_error": "On compounds other than oxides and halides in our tests, it missed measured formation enthalpies by 0.06 eV per atom and volumes by 1.6% on average. Its competing phases and elements may have used any of our builds. Put on one zero, their energies agreed within 0.13 meV per atom in nine of ten, but about one magnetic run in fifty ended in another state."}, "notes": ["A learned potential took the relaxation's first steps, and DFT finished it. No distortion of lower symmetry was looked for, except any that an order of spins or orbitals brings, so the crystal may be unstable against one.", "The hull is built from a list of measured and predicted phases of these elements, in the same method. Most of those were relaxed by a learned potential and then loosely by DFT, which in a few left the potential's cell as it was.", "In our tests the cohesive energies of 22 transition metals missed by 0.4 eV per atom on average, and a compound carries its elements' errors in proportion.", "The states at the Fermi level are averaged over about 0.1 eV.", "A label such as Sc1 counts that element's sites, in the structure's order.", "The formation energy is relative to hcp Sc (ferromagnetic in r²SCAN, unlike the real metal; the moments lower that metal by about 40 meV per Sc atom), black P (measured enthalpies usually start from red P or else from white P, which lies higher) and trigonal Se.", "Our list of phases has no other structure of this formula, so none was compared."], "structure": {"cell": {"a": 7.578, "b": 10.694, "c": 3.778}, "sites": [["Sc", "4g", 0.2624, 0, 0], ["Sc", "4j", 0, 0.2554, 0.5], ["P", "2c", 0.5, 0, 0.5], ["P", "4e", 0.25, 0.25, 0], ["Se", "2d", 0, 0, 0.5]], "relaxed_in": "r²SCAN", "before_relaxation": {"source": "a calculated one from the Alexandria database", "space_group": "Cmmm", "cell": {"a": 7.582, "b": 10.686, "c": 3.779}, "sites": [["Sc", "4g", 0.2626, 0, 0], ["Sc", "4j", 0, 0.2556, 0.5], ["P", "2c", 0.5, 0, 0.5], ["P", "4e", 0.25, 0.25, 0], ["Se", "2d", 0, 0, 0.5]]}}, "values": {"formation_energy_eV_per_atom": -1.789, "energy_above_hull_meV_per_atom": 8, "cohesive_energy_eV_per_atom": 5.39, "band_gap_eV": 0.0, "states_at_fermi_level_per_eV_per_atom": 0.22, "unenhanced_sommerfeld_coefficient_mJ_per_K2_per_mol_of_atoms": 0.53, "density_g_per_cm3": 3.82, "volume_Å3_per_atom": 19.14, "magnetic_order": "none", "dimensions_of_bonding": 3, "is_polar": false, "nearest_neighbours_Å": {"Sc–P": 2.61, "Sc–Se": 2.73}, "neighbours": {"Sc1": "4 P (2 at 2.61 and 2 at 2.68 Å), 2 Se at 2.74 Å and 11 Sc at 3.60 to 3.87 Å [ScP₄Se₂ octahedron]", "Sc2": "5 P (1 at 2.62 and 4 at 2.68 Å), 1 Se at 2.73 Å and 12 Sc at 3.69 to 3.87 Å [ScP₅Se octahedron]", "P1": "6 Sc (4 at 2.61 and 2 at 2.62 Å)", "P2": "6 Sc at 2.68 Å", "Se": "6 Sc (2 at 2.73 and 4 at 2.74 Å)"}, "lowest_mixture_of_other_formulas": [{"formula": "Sc6P5Se", "space_group": "C2/m", "share_of_atoms": 0.5, "formation_energy_eV_per_atom": -1.769, "structure_is_from": "Alexandria"}, {"formula": "Sc3P2Se", "space_group": "P6_3/mmc", "share_of_atoms": 0.5, "formation_energy_eV_per_atom": -1.825, "structure_is_by_analogy": true}], "energy_above_that_mixture_meV_per_atom": 8}, "notes_on_the_results": {"notes": ["Through its 4 P and 2 Se, Sc1 shares edges with 12 Sc, and corners with 6 Sc (Sc–P/Se–Sc 180°). Through its 5 P and 1 Se, Sc2 shares edges with 12 Sc, and corners with 6 Sc (Sc–P/Se–Sc 180°).", "The relaxed crystal is itself among the listed phases, one from Alexandria.", "No lower state came from starting with parallel spins."]}, "run_times": {"relaxation_and_ground_state": ["The learned potential PET-MAD, first guess at the structure, which DFT may not use (8 atoms): 12 s on 4 vCPUs (Intel Xeon).", "r²SCAN single point, 3 runs (8 atoms): from 4 s (54 k-points, spin-polarised) to 13 s (224 k-points, light settings) on 4 vCPUs, summing to 24 s.", "r²SCAN single point, 2 runs (8 atoms): 4 s (224 k-points, spin-polarised, light settings) and 12 s (600 k-points) on 16 vCPUs.", "r²SCAN relaxation (8 atoms, 250 k-points, 5 steps): 16 s on 4 vCPUs (AMD EPYC 9R45).", "r²SCAN single point with band energies (8 atoms, 324 k-points, bands at 246 k-points): 25 s on 4 vCPUs (Intel Xeon 6975P-C).", "Together these used 9.4 vCPU-minutes."]}}